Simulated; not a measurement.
{"formula": "RhPt7B3", "space_group": "Cm", "property": "plasma frequency and Fermi velocity", "method": {"name": "r²SCAN", "program": "The DFT code and BoltzTraP2 26.3.1", "known_error": "In our tests on 28 metals, its plasma frequencies missed the measured ones by 13% in the median and were mostly too high, most of all in the magnets Fe and FeSn, at 1.7 and 2.6 times the measured."}, "notes": ["BoltzTraP2 interpolated the bands from 2800 irreducible k-points. The sums over the Fermi surface are at 300 K, without spin–orbit coupling. The plasma frequency is Drude's, unscreened. All electrons are taken to have one mean free path λ, which isn't calculated. Correlations that make electrons heavier are left out."], "caution": "The crystal's structure or ground state is in some doubt; see the notes after the results.", "structure": {"cell": {"a": 11.851, "b": 6.423, "c": 4.376, "beta": 118.3}, "sites": [["Rh", "2a", 0, 0, 0], ["Pt", "2a", 0.2507, 0, 0.5027], ["Pt", "2a", 0.4952, 0, 1.0025], ["Pt", "2a", 0.7501, 0, 0.503], ["Pt", "4b", 0.3029, 0.2459, 1.0705], ["Pt", "4b", 0.5511, 0.248, 0.5782], ["B", "2a", 0.917, 0, 0.4092], ["B", "4b", 0.1345, 0.2477, 0.153]], "relaxed_in": "r²SCAN", "starting_structure": "a calculated one from the Alexandria database"}, "values": {"plasma_frequency_eV": 5.05, "rms_fermi_velocity_1e5_m_per_s": 5.4, "resistivity_times_mean_free_path_1e-16_ohm_m2": 11.3, "lowest_plasma_frequency_eV": 4.44, "highest_plasma_frequency_eV": 5.7, "resistivity_times_mean_free_path_along_best_axis_1e-16_ohm_m2": 9.59, "resistivity_times_mean_free_path_along_worst_axis_1e-16_ohm_m2": 13.0}, "ground_state": {"method": "r²SCAN", "program": "dft", "energy_above_hull_meV_per_atom": 27, "magnetic_order": "none"}, "notes_on_the_results": {"notes": ["The plasma frequency is 5.70 eV at 24° from the normal to the bc plane, 4.94 at 22° from [10−1] and 4.44 along b, with a root mean square of 5.05. On their own k-mesh, these sums have 0.45 states per eV and atom at the Fermi level.", "The resistivity times λ is 9.59 × 10⁻¹⁶ Ω m² at 27° from the normal to the bc plane, 11.8 at 19° from [10−1] and 13.0 along b, with a harmonic mean of 11.3.", "The remaining notes are on the crystal's structure and ground state.", "The crystal's relaxation moved far from the starting structure."]}, "run_times": {"this_property": ["r²SCAN single point with band energies, 9 runs (11 atoms, 324 k-points): from 19 s (bands at 139 k-points) to 57 s (bands at 934 k-points) on 16 vCPUs, summing to 5.2 min.", "BoltzTraP2, band interpolation and Boltzmann transport, 4 runs (11 atoms): from 6 s (6 bands, 139 irreducible k-points) to 42 s (8 bands, 2,800 irreducible k-points) on 4 vCPUs (Intel Xeon), summing to 65 s.", "Together these used 87 vCPU-minutes."]}}